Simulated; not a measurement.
{"material": "amorphous Si₀.₆Ca₀.₄O₁.₁₆N₀.₂₉ on SiGe", "family": "amorphous insulators on silicon, germanium and other cubic channels", "design": {"channel": "SiGe", "host": "Si", "guest": "Ca", "share": 0.4, "nitrogen": 0.2}, "what": "one periodic stack of amorphous Si₀.₆Ca₀.₄O₁.₁₆N₀.₂₉ and SiGe(001), with two interfaces", "formula": "Ca22Ge44N18O77Si77", "method": "A stack is periodic, with two abrupt interfaces on SiGe(001), and has no native oxide, interlayer, hydrogen or fixed charge. The insulator has just enough extra anions to take the electrons of the faces' cut bonds. The channel is an unstrained, ordered cell of eight atoms, and not a random alloy. The insulator was melted and quenched between the faces by the learned potential PET-MAD, with every mass set to 25 u, under restraints that keep the channel whole, its back bonds free of anions, the anions apart and the film unpolarised. Then r²SCAN relaxed it for up to about eight steps at one k-point, with the channel's inner planes held, and lined up the two sides by the potentials at their atoms. The insulator's edges are medians over 6 cells of the glass alone, which PET-MAD quenched and r²SCAN relaxed. They are from PBE0 with 1/ε∞ of exact exchange, in one snapshot of PET-MAD's zero-point and 300 K vibrations. The channel's edges are HSE06's at r²SCAN's lattice, with the valence edge raised as spin–orbit coupling raises r²SCAN's. The code is our DFT code, but for the channel's lattice and spin–orbit shift and the glass's ε∞, which are VASP's.", "check_against_measurements": {"summary": "This method failed its check, against internal photoemission from one group on 12 channels and photoemission from seven groups on silicon. Between channels, a change in the insulator's conduction edge over the channel's valence edge was 0.68 eV off (root mean square), where 0.5 was allowed and predicting no change gives 0.70. A change of insulator was 0.69 eV off for electrons, against 0.64, and 0.87 for holes, against 0.92. Without silica, both were about twice as far off as predicting no change. Against internal photoemission, the conduction edges of insulators other than silica lay 0.5 eV too low on silicon, on average, and 0.5 eV too high on germanium. Barriers for holes were 0.7 eV too high on average, and Al₂O₃'s and HfO₂'s on silicon 0.9 to 2.3 eV too high. Nine of the alloy channels weren't compared, SiGe among them. The channel's gap, which the barrier for electrons subtracts, is unchecked, as are the density, the permittivity and the bonds.", "properties": {}}, "caveats": ["The potential feels no long-range field, and it sets where the ions near the interface end up, and so the interface's dipole. Melting eight pairs again in r²SCAN moved their mean barriers by up to 0.7 eV, and the standard errors leave that out.", "A stack has a gap if r²SCAN gives it over 0.3 eV at its one k-point. The others are averaged in, and the mean is unsound if they are the majority.", "By our own rule, a cell is partly crystallised if its cations' strongest Bragg peak is over half a perfect crystal's. Glassy ones have 0.15 to 0.4 of it, and some lie between.", "The hybrid's gaps of these glasses can miss those of real films by about 2 eV either way. Silica's is 9.9 eV against a measured 8.9 (Afanas'ev and Stesmans, 2000)."], "this_stack": {"electron_barrier_ev": null, "hole_barrier_ev": null, "r2scan_gap_at_one_k_point_ev": 0.29}, "mean_of_all_stacks": {"electron_barrier_ev": null, "hole_barrier_ev": null, "percent_with_a_gap": 30.0}, "partly_crystallised": false, "strongest_bragg_peak_of_the_cations": 0.201, "mean_atom_of_the_channel_faces": {"bonds_to_insulator_anions": 1.938, "bonds_to_insulator_cations": 0.062, "bonds_along_the_face": 0.0, "share_with_under_four_bonds": 0.062}, "largest_force_left_ev_angstrom": 0.117, "quench_ps": 13.8, "structure_from_learned_potential": {"lattice_angstrom": [[11.106, 0.0, 0.0], [0.0, 11.106, 0.0], [0.0, 0.0, 34.021]], "sites_fractional": [["Si", 0.0338, 0.9949, 0.412], ["Ge", 0.2269, 0.2271, 0.4093], ["Si", 0.9663, 0.4789, 0.4061], ["Ge", 0.2757, 0.7592, 0.4098], ["Si", 0.4863, 0.9718, 0.4158], ["Ge", 0.7754, 0.2585, 0.3971], ["Si", 0.5773, 0.5116, 0.4118], ["Ge", 0.7525, 0.7579, 0.4063], ["Si", 0.1124, 0.3708, 0.3689], ["Ge", 0.3849, 0.1166, 0.3717], ["Si", 0.1331, 0.8679, 0.3671], ["Ge", 0.3946, 0.6047, 0.3745], ["Si", 0.6287, 0.3721, 0.3618], ["Ge", 0.8924, 0.1, 0.3674], ["Si", 0.6143, 0.8785, 0.3675], ["Ge", 0.8815, 0.6282, 0.3648], ["Si", 0.0013, 0.2439, 0.3266], ["Ge", 0.2508, 0.0031, 0.3273], ["Si", 0.0073, 0.7512, 0.3261], ["Ge", 0.2469, 0.4982, 0.3303], ["Si", 0.4971, 0.246, 0.3272], ["Ge", 0.7433, 0.9985, 0.3271], ["Si", 0.4997, 0.7435, 0.3283], ["Ge", 0.7506, 0.5048, 0.3241], ["Si", 0.1223, 0.125, 0.2856], ["Ge", 0.3778, 0.375, 0.2856], ["Si", 0.1223, 0.625, 0.2856], ["Ge", 0.3778, 0.875, 0.2856], ["Si", 0.6223, 0.125, 0.2856], ["Ge", 0.8778, 0.375, 0.2856], ["Si", 0.6223, 0.625, 0.2856], ["Ge", 0.8778, 0.875, 0.2856], ["Si", 0.0027, 0.0, 0.2448], ["Ge", 0.2472, 0.25, 0.2448], ["Si", 0.0027, 0.5, 0.2448], ["Ge", 0.2472, 0.75, 0.2448], ["Si", 0.5027, 0.0, 0.2448], ["Ge", 0.7472, 0.25, 0.2448], ["Si", 0.5027, 0.5, 0.2448], ["Ge", 0.7472, 0.75, 0.2448], ["Si", 0.1223, 0.375, 0.204], ["Ge", 0.3778, 0.125, 0.204], ["Si", 0.1223, 0.875, 0.204], ["Ge", 0.3778, 0.625, 0.204], ["Si", 0.6223, 0.375, 0.204], ["Ge", 0.8778, 0.125, 0.204], ["Si", 0.6223, 0.875, 0.204], ["Ge", 0.8778, 0.625, 0.204], ["Si", 0.0027, 0.25, 0.1632], ["Ge", 0.2472, 0.0, 0.1632], ["Si", 0.0027, 0.75, 0.1632], ["Ge", 0.2472, 0.5, 0.1632], ["Si", 0.5027, 0.25, 0.1632], ["Ge", 0.7472, 0.0, 0.1632], ["Si", 0.5027, 0.75, 0.1632], ["Ge", 0.7472, 0.5, 0.1632], ["Si", 0.1223, 0.125, 0.1224], ["Ge", 0.3778, 0.375, 0.1224], ["Si", 0.1223, 0.625, 0.1224], ["Ge", 0.3778, 0.875, 0.1224], ["Si", 0.6223, 0.125, 0.1224], ["Ge", 0.8778, 0.375, 0.1224], ["Si", 0.6223, 0.625, 0.1224], ["Ge", 0.8778, 0.875, 0.1224], ["Si", 0.0023, 0.9986, 0.0806], ["Ge", 0.2484, 0.2523, 0.0814], ["Si", 0.0106, 0.4979, 0.0818], ["Ge", 0.2522, 0.7524, 0.0782], ["Si", 0.5021, 0.9956, 0.0835], ["Ge", 0.752, 0.2487, 0.0827], ["Si", 0.5061, 0.5038, 0.0782], ["Ge", 0.754, 0.7443, 0.0799], ["Si", 0.1374, 0.3871, 0.0389], ["Ge", 0.3751, 0.1174, 0.0435], ["Si", 0.1213, 0.8807, 0.0372], ["Ge", 0.39, 0.637, 0.0339], ["Si", 0.6401, 0.3766, 0.0403], ["Ge", 0.8833, 0.131, 0.041], ["Si", 0.6292, 0.8818, 0.0434], ["Ge", 0.8976, 0.6231, 0.0395], ["Si", 0.0065, 0.2632, 0.0031], ["Ge", 0.2058, 0.0511, 0.9972], ["Si", 0.0313, 0.7315, 0.9965], ["Ge", 0.2483, 0.5254, 0.9899], ["Si", 0.5249, 0.2271, 0.0107], ["Ge", 0.7335, 0.0219, 0.0007], ["Si", 0.5165, 0.7815, 0.996], ["Ge", 0.8018, 0.4712, 0.9971], ["N", 0.7408, 0.4012, 0.876], ["N", 0.8084, 0.3951, 0.5071], ["O", 0.0988, 0.1689, 0.9791], ["N", 0.3728, 0.5086, 0.7126], ["N", 0.592, 0.209, 0.8578], ["O", 0.099, 0.1313, 0.6875], ["O", 0.3609, 0.0613, 0.6363], ["O", 0.9102, 0.3542, 0.9806], ["O", 0.2889, 0.0359, 0.7638], ["O", 0.2231, 0.4806, 0.4791], ["Si", 0.396, 0.9371, 0.8525], ["Si", 0.3823, 0.7167, 0.808], ["O", 0.4876, 0.7056, 0.7759], ["O", 0.9411, 0.6829, 0.8445], ["Si", 0.6983, 0.662, 0.9309], ["Si", 0.3469, 0.9021, 0.9363], ["O", 0.2139, 0.9961, 0.5248], ["O", 0.1462, 0.6067, 0.5913], ["Ca", 0.2808, 0.9396, 0.5825], ["Ca", 0.1965, 0.4012, 0.5901], ["Ca", 0.6705, 0.2806, 0.5484], ["N", 0.2516, 0.9684, 0.8414], ["O", 0.8469, 0.1154, 0.6591], ["O", 0.4752, 0.294, 0.739], ["O", 0.5425, 0.2323, 0.501], ["O", 0.2505, 0.0106, 0.9471], ["O", 0.8157, 0.8874, 0.6509], ["O", 0.0543, 0.7068, 0.7461], ["Si", 0.7547, 0.4195, 0.7195], ["N", 0.2589, 0.3452, 0.7697], ["O", 0.9465, 0.684, 0.5831], ["Ca", 0.7349, 0.5912, 0.6464], ["Si", 0.7577, 0.023, 0.6357], ["O", 0.4889, 0.4393, 0.6433], ["Si", 0.1318, 0.5959, 0.4734], ["Ca", 0.3872, 0.628, 0.8962], ["O", 0.4351, 0.7908, 0.8466], ["O", 0.8467, 0.2674, 0.8255], ["O", 0.5255, 0.2223, 0.6039], ["Si", 0.4933, 0.5227, 0.6842], ["N", 0.3164, 0.4783, 0.9429], ["O", 0.725, 0.2783, 0.734], ["O", 0.6261, 0.4532, 0.453], ["O", 0.565, 0.4076, 0.9381], ["O", 0.0003, 0.9424, 0.4536], ["O", 0.5315, 0.6573, 0.6732], ["Ca", 0.6688, 0.6424, 0.7552], ["Si", 0.5916, 0.2336, 0.718], ["O", 0.5734, 0.0918, 0.7261], ["O", 0.9911, 0.0832, 0.8429], ["Si", 0.5735, 0.9733, 0.6952], ["N", 0.8054, 0.912, 0.84], ["N", 0.0565, 0.3546, 0.7174], ["Si", 0.7545, 0.3808, 0.4631], ["O", 0.8072, 0.492, 0.7564], ["Si", 0.4639, 0.2756, 0.8701], ["O", 0.7719, 0.0358, 0.5893], ["O", 0.0175, 0.6767, 0.6579], ["O", 0.0826, 0.2907, 0.8568], ["O", 0.3435, 0.2416, 0.8462], ["Si", 0.0606, 0.7096, 0.6149], ["Ca", 0.4133, 0.1618, 0.7913], ["O", 0.1044, 0.3178, 0.6394], ["N", 0.8999, 0.2161, 0.5558], ["O", 0.3059, 0.6081, 0.8277], ["Si", 0.3411, 0.3692, 0.7291], ["O", 0.6017, 0.7208, 0.9621], ["N", 0.754, 0.9562, 0.9537], ["O", 0.1281, 0.6352, 0.9793], ["O", 0.0615, 0.4692, 0.7928], ["O", 0.0329, 0.2318, 0.7824], ["N", 0.7323, 0.0927, 0.5122], ["O", 0.1152, 0.1145, 0.4214], ["N", 0.0657, 0.6407, 0.514], ["Si", 0.8111, 0.8391, 0.6967], ["O", 0.9448, 0.9825, 0.5372], ["Si", 0.5798, 0.3295, 0.6316], ["Ca", 0.0291, 0.9639, 0.6544], ["Ca", 0.9036, 0.3105, 0.6197], ["O", 0.6111, 0.1369, 0.9837], ["O", 0.7966, 0.1318, 0.8831], ["Ca", 0.0629, 0.8472, 0.511], ["O", 0.3766, 0.8767, 0.4257], ["O", 0.2055, 0.7124, 0.4549], ["O", 0.0353, 0.5534, 0.4397], ["Ca", 0.0625, 0.1036, 0.4991], ["Si", 0.0278, 0.584, 0.5573], ["N", 0.6054, 0.0178, 0.6473], ["Si", 0.4887, 0.0751, 0.6141], ["O", 0.7977, 0.6976, 0.7019], ["Si", 0.819, 0.7613, 0.852], ["N", 0.5475, 0.0418, 0.4525], ["O", 0.1649, 0.8781, 0.7025], ["O", 0.4209, 0.307, 0.9886], ["O", 0.2842, 0.2801, 0.6931], ["Si", 0.9896, 0.2236, 0.8286], ["O", 0.0511, 0.3155, 0.4967], ["O", 0.2547, 0.2511, 0.4614], ["O", 0.1181, 0.8431, 0.6099], ["O", 0.9543, 0.8006, 0.963], ["Si", 0.0655, 0.8456, 0.7353], ["Si", 0.4222, 0.3698, 0.9459], ["Ca", 0.983, 0.5582, 0.7092], ["O", 0.4284, 0.9667, 0.8997], ["O", 0.4833, 0.4266, 0.8688], ["Si", 0.6132, 0.4529, 0.8945], ["Ca", 0.2393, 0.4118, 0.8342], ["Ca", 0.6314, 0.8791, 0.8051], ["O", 0.9447, 0.9522, 0.9041], ["O", 0.7124, 0.2358, 0.4477], ["Ca", 0.3594, 0.7345, 0.7157], ["N", 0.7871, 0.7581, 0.9046], ["O", 0.9324, 0.9006, 0.7173], ["Ca", 0.6139, 0.0707, 0.9163], ["Ca", 0.3793, 0.1204, 0.5137], ["O", 0.4681, 0.0191, 0.5712], ["O", 0.4378, 0.8891, 0.9742], ["O", 0.6335, 0.6442, 0.41], ["O", 0.6899, 0.9004, 0.7166], ["O", 0.296, 0.7792, 0.9217], ["Si", 0.9347, 0.3439, 0.5302], ["Si", 0.6311, 0.1348, 0.4798], ["Si", 0.7375, 0.2563, 0.8611], ["O", 0.8316, 0.4336, 0.6797], ["O", 0.7235, 0.6955, 0.8206], ["N", 0.9956, 0.4385, 0.5643], ["O", 0.4124, 0.2514, 0.9157], ["Si", 0.2264, 0.9435, 0.7932], ["O", 0.6028, 0.2591, 0.6723], ["O", 0.4917, 0.0009, 0.824], ["O", 0.2609, 0.306, 0.5351], ["Ca", 0.927, 0.1694, 0.7235], ["O", 0.6222, 0.4809, 0.7092], ["Ca", 0.2909, 0.0473, 0.6984], ["Si", 0.1362, 0.2756, 0.6833], ["Ca", 0.1897, 0.126, 0.885], ["Si", 0.8597, 0.8686, 0.9334], ["Si", 0.8381, 0.0755, 0.5462], ["Si", 0.1988, 0.3446, 0.4947], ["Si", 0.8794, 0.0153, 0.8661], ["Ca", 0.8597, 0.4969, 0.8244], ["O", 0.45, 0.907, 0.7022], ["O", 0.0872, 0.9174, 0.7775], ["O", 0.2805, 0.7996, 0.7842], ["N", 0.8519, 0.3893, 0.4224], ["O", 0.6961, 0.3858, 0.6107], ["O", 0.7715, 0.555, 0.9531], ["Ca", 0.1039, 0.6772, 0.8085], ["O", 0.6065, 0.6005, 0.8981], ["Si", 0.1065, 0.3565, 0.7644]]}, "structure_after_r2scan": {"lattice_angstrom": [[11.106, 0.0, 0.0], [0.0, 11.106, 0.0], [0.0, 0.0, 34.021]], "sites_fractional": [["Si", 0.0273, 0.9978, 0.4114], ["Ge", 0.2204, 0.2286, 0.4098], ["Si", 0.9572, 0.4845, 0.4068], ["Ge", 0.2701, 0.7598, 0.4093], ["Si", 0.4827, 0.97, 0.4161], ["Ge", 0.7708, 0.2611, 0.3969], ["Si", 0.5659, 0.5094, 0.4106], ["Ge", 0.7402, 0.7534, 0.4207], ["Si", 0.1074, 0.3748, 0.3686], ["Ge", 0.3806, 0.1189, 0.371], ["Si", 0.1279, 0.8679, 0.3675], ["Ge", 0.3871, 0.6066, 0.3741], ["Si", 0.6252, 0.3716, 0.3615], ["Ge", 0.8865, 0.1027, 0.3679], ["Si", 0.6221, 0.8705, 0.3683], ["Ge", 0.8657, 0.6418, 0.3666], ["Si", 0.9994, 0.2429, 0.3271], ["Ge", 0.2482, 0.0007, 0.3276], ["Si", 0.0036, 0.7486, 0.3265], ["Ge", 0.2454, 0.4977, 0.3297], ["Si", 0.4965, 0.245, 0.3266], ["Ge", 0.7415, 0.9962, 0.327], ["Si", 0.4996, 0.7438, 0.3291], ["Ge", 0.7505, 0.5056, 0.3251], ["Si", 0.1223, 0.125, 0.2856], ["Ge", 0.3778, 0.375, 0.2856], ["Si", 0.1223, 0.625, 0.2856], ["Ge", 0.3778, 0.875, 0.2856], ["Si", 0.6223, 0.125, 0.2856], ["Ge", 0.8778, 0.375, 0.2856], ["Si", 0.6223, 0.625, 0.2856], ["Ge", 0.8778, 0.875, 0.2856], ["Si", 0.0027, 0.0, 0.2448], ["Ge", 0.2472, 0.25, 0.2448], ["Si", 0.0027, 0.5, 0.2448], ["Ge", 0.2472, 0.75, 0.2448], ["Si", 0.5027, 0.0, 0.2448], ["Ge", 0.7472, 0.25, 0.2448], ["Si", 0.5027, 0.5, 0.2448], ["Ge", 0.7472, 0.75, 0.2448], ["Si", 0.1223, 0.375, 0.204], ["Ge", 0.3778, 0.125, 0.204], ["Si", 0.1223, 0.875, 0.204], ["Ge", 0.3778, 0.625, 0.204], ["Si", 0.6223, 0.375, 0.204], ["Ge", 0.8778, 0.125, 0.204], ["Si", 0.6223, 0.875, 0.204], ["Ge", 0.8778, 0.625, 0.204], ["Si", 0.0027, 0.25, 0.1632], ["Ge", 0.2472, 0.0, 0.1632], ["Si", 0.0027, 0.75, 0.1632], ["Ge", 0.2472, 0.5, 0.1632], ["Si", 0.5027, 0.25, 0.1632], ["Ge", 0.7472, 0.0, 0.1632], ["Si", 0.5027, 0.75, 0.1632], ["Ge", 0.7472, 0.5, 0.1632], ["Si", 0.1223, 0.125, 0.1224], ["Ge", 0.3778, 0.375, 0.1224], ["Si", 0.1223, 0.625, 0.1224], ["Ge", 0.3778, 0.875, 0.1224], ["Si", 0.6223, 0.125, 0.1224], ["Ge", 0.8778, 0.375, 0.1224], ["Si", 0.6223, 0.625, 0.1224], ["Ge", 0.8778, 0.875, 0.1224], ["Si", 0.9979, 0.0005, 0.0811], ["Ge", 0.2462, 0.254, 0.0818], ["Si", 0.0063, 0.5009, 0.082], ["Ge", 0.2495, 0.7546, 0.0785], ["Si", 0.498, 0.9972, 0.0839], ["Ge", 0.7492, 0.25, 0.083], ["Si", 0.5036, 0.5062, 0.0781], ["Ge", 0.7501, 0.7465, 0.0805], ["Si", 0.1321, 0.3878, 0.0396], ["Ge", 0.3697, 0.1169, 0.0439], ["Si", 0.1138, 0.88, 0.0378], ["Ge", 0.3835, 0.6385, 0.0335], ["Si", 0.6343, 0.3755, 0.0405], ["Ge", 0.8765, 0.1294, 0.0408], ["Si", 0.6232, 0.8825, 0.0439], ["Ge", 0.8877, 0.623, 0.0395], ["Si", 0.0016, 0.263, 0.005], ["Ge", 0.1994, 0.049, 0.9987], ["Si", 0.0208, 0.732, 0.9972], ["Ge", 0.2375, 0.5265, 0.9916], ["Si", 0.5173, 0.2275, 0.0109], ["Ge", 0.7246, 0.0204, 0.0009], ["Si", 0.5109, 0.7823, 0.9968], ["Ge", 0.7949, 0.4668, 0.9977], ["N", 0.7208, 0.3977, 0.8759], ["N", 0.7961, 0.3955, 0.5071], ["O", 0.0946, 0.1678, 0.9813], ["N", 0.3432, 0.5057, 0.712], ["N", 0.5716, 0.2026, 0.8615], ["O", 0.0723, 0.1326, 0.6853], ["O", 0.3373, 0.0652, 0.6349], ["O", 0.905, 0.3521, 0.9817], ["O", 0.2577, 0.0321, 0.7629], ["O", 0.2151, 0.4812, 0.478], ["Si", 0.3709, 0.9363, 0.8514], ["Si", 0.3558, 0.7138, 0.8075], ["O", 0.4603, 0.7031, 0.7751], ["O", 0.9151, 0.6788, 0.8433], ["Si", 0.6859, 0.6539, 0.9322], ["Si", 0.3362, 0.8986, 0.9367], ["O", 0.1976, 0.0, 0.5224], ["O", 0.1318, 0.6085, 0.5929], ["Ca", 0.2599, 0.9452, 0.5802], ["Ca", 0.1835, 0.4038, 0.5905], ["Ca", 0.6588, 0.2806, 0.5481], ["N", 0.226, 0.9661, 0.8409], ["O", 0.8195, 0.1186, 0.6599], ["O", 0.4496, 0.2942, 0.7398], ["O", 0.533, 0.2341, 0.5006], ["O", 0.24, 0.0054, 0.9487], ["O", 0.7913, 0.8909, 0.6489], ["O", 0.0238, 0.7037, 0.7451], ["Si", 0.7268, 0.4218, 0.719], ["N", 0.2325, 0.3412, 0.7698], ["O", 0.9359, 0.6908, 0.5808], ["Ca", 0.6944, 0.5876, 0.6457], ["Si", 0.7339, 0.0276, 0.6349], ["O", 0.4688, 0.4467, 0.6418], ["Si", 0.1263, 0.5984, 0.4733], ["Ca", 0.3673, 0.6225, 0.8958], ["O", 0.4101, 0.7902, 0.8456], ["O", 0.8223, 0.261, 0.8255], ["O", 0.5006, 0.2262, 0.6027], ["Si", 0.4641, 0.5237, 0.6843], ["N", 0.3019, 0.4774, 0.9446], ["O", 0.6973, 0.2804, 0.7332], ["O", 0.6172, 0.4567, 0.4523], ["O", 0.5479, 0.4003, 0.9386], ["O", 0.9892, 0.9472, 0.4531], ["O", 0.499, 0.6602, 0.6745], ["Ca", 0.6431, 0.6464, 0.754], ["Si", 0.5642, 0.2344, 0.7174], ["O", 0.5482, 0.092, 0.7248], ["O", 0.9665, 0.0765, 0.8419], ["Si", 0.5474, 0.9747, 0.6934], ["N", 0.7775, 0.9085, 0.8426], ["N", 0.0312, 0.3539, 0.7171], ["Si", 0.7439, 0.3829, 0.4628], ["O", 0.7782, 0.4939, 0.7562], ["Si", 0.4424, 0.2716, 0.8713], ["O", 0.7516, 0.048, 0.5889], ["O", 0.9976, 0.6889, 0.6571], ["O", 0.0596, 0.2817, 0.8562], ["O", 0.3227, 0.2401, 0.8467], ["Si", 0.0451, 0.7149, 0.614], ["Ca", 0.3799, 0.1607, 0.7901], ["O", 0.0835, 0.3249, 0.6394], ["N", 0.8908, 0.219, 0.5559], ["O", 0.2818, 0.6048, 0.828], ["Si", 0.3144, 0.3669, 0.7292], ["O", 0.5989, 0.7111, 0.9664], ["N", 0.7406, 0.9514, 0.9543], ["O", 0.1173, 0.6349, 0.9806], ["O", 0.0357, 0.4637, 0.7937], ["O", 0.0071, 0.2278, 0.7816], ["N", 0.7245, 0.0952, 0.5111], ["O", 0.1117, 0.115, 0.4213], ["N", 0.0629, 0.643, 0.5143], ["Si", 0.7843, 0.8387, 0.6942], ["O", 0.9321, 0.9842, 0.5393], ["Si", 0.5552, 0.3318, 0.6307], ["Ca", 0.0049, 0.9609, 0.6535], ["Ca", 0.8858, 0.3143, 0.6187], ["O", 0.6031, 0.1365, 0.9842], ["O", 0.7794, 0.1295, 0.8847], ["Ca", 0.0442, 0.8491, 0.5099], ["O", 0.3742, 0.8743, 0.4253], ["O", 0.2009, 0.7132, 0.4545], ["O", 0.0258, 0.5584, 0.4405], ["Ca", 0.0456, 0.107, 0.499], ["Si", 0.0178, 0.5871, 0.5569], ["N", 0.5807, 0.0206, 0.6458], ["Si", 0.4651, 0.079, 0.6128], ["O", 0.77, 0.6968, 0.6988], ["Si", 0.7941, 0.7571, 0.8527], ["N", 0.535, 0.0435, 0.4535], ["O", 0.138, 0.8778, 0.703], ["O", 0.4094, 0.3035, 0.9894], ["O", 0.259, 0.2761, 0.6936], ["Si", 0.9649, 0.2171, 0.8277], ["O", 0.0401, 0.3192, 0.4962], ["O", 0.2468, 0.2523, 0.4619], ["O", 0.1044, 0.8477, 0.6095], ["O", 0.942, 0.7977, 0.9634], ["Si", 0.0363, 0.843, 0.7347], ["Si", 0.4045, 0.3662, 0.9468], ["Ca", 0.9587, 0.5595, 0.7052], ["O", 0.4074, 0.9642, 0.8984], ["O", 0.4647, 0.4229, 0.8696], ["Si", 0.5944, 0.4487, 0.8954], ["Ca", 0.213, 0.4077, 0.8343], ["Ca", 0.6057, 0.8776, 0.8066], ["O", 0.9279, 0.9468, 0.9038], ["O", 0.7014, 0.2387, 0.4469], ["Ca", 0.3337, 0.7369, 0.7147], ["N", 0.7715, 0.7514, 0.9057], ["O", 0.9045, 0.8979, 0.7162], ["Ca", 0.5973, 0.0641, 0.9177], ["Ca", 0.3682, 0.1203, 0.511], ["O", 0.4475, 0.0229, 0.5698], ["O", 0.4372, 0.8885, 0.9722], ["O", 0.6234, 0.6405, 0.4067], ["O", 0.663, 0.8995, 0.7139], ["O", 0.2861, 0.7728, 0.9248], ["Si", 0.9235, 0.3469, 0.5299], ["Si", 0.6228, 0.1383, 0.4791], ["Si", 0.7166, 0.2518, 0.8622], ["O", 0.8039, 0.4366, 0.6794], ["O", 0.6958, 0.6941, 0.8216], ["N", 0.9829, 0.4423, 0.564], ["O", 0.3879, 0.2497, 0.9165], ["Si", 0.1972, 0.9394, 0.7928], ["O", 0.5704, 0.2627, 0.6719], ["O", 0.4644, 0.0018, 0.8227], ["O", 0.248, 0.3093, 0.5355], ["Ca", 0.9001, 0.1708, 0.7217], ["O", 0.5942, 0.4835, 0.7088], ["Ca", 0.2634, 0.0464, 0.6969], ["Si", 0.1115, 0.2763, 0.6828], ["Ca", 0.1646, 0.1199, 0.8849], ["Si", 0.8451, 0.8629, 0.9337], ["Si", 0.8259, 0.0797, 0.5463], ["Si", 0.188, 0.3468, 0.4946], ["Si", 0.8574, 0.0112, 0.8669], ["Ca", 0.8324, 0.4935, 0.8233], ["O", 0.4232, 0.9096, 0.7006], ["O", 0.0578, 0.9117, 0.7776], ["O", 0.2523, 0.7958, 0.7843], ["N", 0.8455, 0.3912, 0.4229], ["O", 0.6744, 0.3855, 0.6106], ["O", 0.7602, 0.5442, 0.9528], ["Ca", 0.0762, 0.6721, 0.8069], ["O", 0.5877, 0.5963, 0.9005], ["Si", 0.0801, 0.3536, 0.7641]]}, "definitions": "The barrier for holes is the channel's valence edge less the insulator's, and that for electrons is the insulator's conduction edge less the channel's. By our own rule, the glass's valence edge passes over one filled level for every 20 anions, which in oxides usually puts it 0.2 to 0.7 eV under the highest, and with nitrogen can put it further. Its conduction edge passes over up to as many empty levels that are spread over fewer than ten atoms.", "notes_on_the_results": {"why_null": "Most of this design's stacks have no gap, so charge can cross their interfaces and pin the line-up. The mean barriers are left null, as are those of each stack with no gap."}, "run_times": ["r²SCAN and HSE06 on the channel's crystal in our DFT code (8 atoms): 40 s on 16 vCPUs (AMD EPYC).", "melt, quench and vibrations of the glass with PET-MAD, 6 runs (118 atoms): 1,782 to 1,885 s each on 4 vCPUs (AMD EPYC).", "r²SCAN relaxation of the glass in our DFT code, 6 runs (118 atoms): 143 to 249 s each on 16 vCPUs (AMD EPYC, Intel Xeon).", "levels of the glass in our DFT code, once with HSE06 and twice with dielectric-dependent PBE0, 6 runs (118 atoms): 214 to 504 s each on 16 vCPUs (AMD EPYC, Intel Xeon).", "melt and quench of the insulator on the channel with PET-MAD, 10 runs (238 atoms): 566 to 3,839 s each on 16 vCPUs (AMD EPYC, Intel Xeon).", "r²SCAN relaxation of the stack in our DFT code, 10 runs (238 atoms): 177 to 350 s each on 16 vCPUs (AMD EPYC, Intel Xeon)."]}